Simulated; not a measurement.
{"step": "CHCHCHC* → CHCHCC* + H*", "face": "CoSi₂(111)", "about": "Part of a network of reactions for the thermal atomic layer deposition of CoSi2 on itself. The slab was cut from the crystal at rev-vdW-DF2's lattice (a = 5.349 Å), and is 10.7 Å thick, with its lowest 50% of atoms held and Si outermost. In rev-vdW-DF2 it had the lowest surface energy of 18 endings of 9 low-index faces that aren't polar, each in its smallest cell, at chemical potentials midway between those of the film's equilibria with its two neighbouring solids. In rev-vdW-DF2's tests of this slab with Cl, CO and an adatom, a finer k-mesh than the energies' moved an energy of adsorption by up to 0.02 eV (1.6%), a wider cell (where the site was the same) by 0.01 eV (1.2%), and more held layers by 0.09 eV (7.5%), where the percentages are of those energies' mean size.", "method": "Plane-wave PAW DFT in our DFT code. rev-vdW-DF2 made the structures and vibrations, from starts that learned potentials proposed, and r²SCAN+rVV10, optB88-vdW and RPBE are single points on those structures. optB88-vdW is close kin to rev-vdW-DF2, so their agreement shows little, and RPBE has no dispersion, so it binds large fragments too weakly. A star marks what is adsorbed. Each fragment is alone in its cell on a clean face, where a film that grows is crowded and rough. Energies are electronic, with no zero-point energy unless they say so. The slab is Co36Si72, with its lowest 54 atoms held, in a cell of 1.12 nm² by 27.5 Å, with a dipole correction. Its k-mesh is 2×2 shifted for structures and 3×3 shifted for energies, which are extrapolated from a Gaussian smearing of 0.2 eV. Each energy had a search for lower electronic states. rev-vdW-DF2's also tested for a magnet, and the other methods have spin only where it found one. Wavenumbers are with the slab held still, so by the reduced mass the stretch of a bond to one of its atoms is too low, by up to about half where that atom is much the lighter. Reactants and products are each at their lowest found, and apart, from runs that aren't among those timed here. Atoms count as bonded within 1.22 times the sum of their covalent radii plus 0.1 Å, and hollows of different stacking aren't told apart.", "search": "The learned potential PET-MAD began 18 scans and 40 guesses with the bonds half made, and refined the lowest, which it also tried at 24 other places. Another learned potential climbed from 32 copies of the lowest tops. DFT tried 2 of the lowest paths, and a lower one may exist. Moves between sites and conformers are taken to be faster than the step. One calculator jumped between all these structures, which is the likely cause of any warning on its trajectory's energy.", "known_errors": ["Against 15 barriers of small molecules on Ru, Rh, Ir and NiAl, derived from measurements (three are those of functionals that match molecular beams, one of them RPBE), the mean absolute error was 0.41 eV (46% of the mean size) in rev-vdW-DF2, 0.50 (55%) in r²SCAN+rVV10, 0.35 (39%) in optB88-vdW and 0.16 (18%) in RPBE. On average rev-vdW-DF2 put the 7 from the gas 0.56 eV (77%) too low, the 5 splittings on the surface 0.29 eV (31%) too low and the 3 recombinations 0.28 eV (22%) too high. In rev-vdW-DF2, 29 differences between them of over 0.2 eV (0.87 on average) were 58% off, and 86% had the right sign. So rev-vdW-DF2 missed our pass mark (0.2 eV and 25%, with differences under 50% off and 85% right in sign). RPBE met it. Trends between faces are barely tested. No measured case had a halogen, a precursor or a large ligand, or was on Mo or a silicide.", "A random 162 steps were searched again on PET-MAD alone, about three times as hard and from another seed. In rev-vdW-DF2 its top was over 0.1 eV lower (about 14% of a typical barrier) in 24, and that much higher in 11. Only 10 of the lower ones were converged saddles that lead to the products, and those were at most 0.5 eV lower.", "As a test of the program alone, VASP made r²SCAN+rVV10 single points on the same structures for 1099 steps of smaller fragments without spin. Its barriers differed from our DFT code's by a mean 0.004 eV (0.6% of their mean size), and by at most 0.03."], "outcome": "The top is a saddle that was converged on DFT's forces, with a negative curvature along its mode. DFT relaxations from its two sides gave the structures before and after it. Those could stop at 0.05 eV/Å, so either may be a shelf and no true minimum.", "top_above_the_reactants_eV": {"rev-vdW-DF2": 1.52, "r²SCAN+rVV10": 1.49, "optB88-vdW": 1.54, "RPBE": 1.57, "range": "0.08 eV, 5% of their mean size (0.05 eV without RPBE)"}, "reaction_energy_eV": {"rev-vdW-DF2": 0.57, "r²SCAN+rVV10": 0.47, "optB88-vdW": 0.6, "RPBE": 0.63, "range": "0.16 eV, 28% of their mean size (0.13 eV without RPBE)", "signs": "agree"}, "rates": {"about": "By transition-state theory, at kT/h over the highest in free energy of the top and the two sides, with no tunnelling, diffusion or count of equivalent paths. Where two fragments meet, a constant is per site, and is to be multiplied by both coverages. The adsorbate's atoms vibrate harmonically on a rigid slab, with imaginary modes and those under 50 cm⁻¹ raised to that, which understates the entropy of what is loosely bound.", "°C": [200, 300, 400], "forward": {"rev-vdW-DF2_zero_point_change_to_the_top_eV": -0.18, "rev-vdW-DF2_prefactor_over_the_top_at_300_°C_per_s": "1.2e+13", "log10_rate_constant_per_s": {"rev-vdW-DF2": [-1.3, 1.3, 3.1], "r²SCAN+rVV10": [-1.0, 1.6, 3.4], "optB88-vdW": [-1.6, 1.1, 2.9], "RPBE": [-1.9, 0.8, 2.7], "range": [0.9, 0.8, 0.7], "range_without_RPBE": [0.6, 0.5, 0.5]}}, "backward": {"rev-vdW-DF2_zero_point_change_to_the_top_eV": -0.04, "rev-vdW-DF2_prefactor_over_the_top_at_300_°C_per_s": "1.7e+13", "log10_rate_constant_per_s": {"rev-vdW-DF2": [3.4, 5.2, 6.4], "r²SCAN+rVV10": [2.7, 4.6, 5.9], "optB88-vdW": [3.5, 5.3, 6.5], "RPBE": [3.5, 5.2, 6.5], "range": [0.8, 0.7, 0.6], "range_without_RPBE": [0.8, 0.7, 0.6]}}}, "in_rev-vdW-DF2": {"apart": {"CHCHCHC*": "C to 1 Co and 1 Si (×2)", "CHCHCC*": "C to 1 Co and 1 Si (×2); C to 1 Si", "H*": "H to 1 Co and 1 Si"}, "along_the_path": {"before": {"eV_against_the_top_on_the_structures_mesh": -0.75, "parting_C2–H3_Å": 1.11, "bonded": "C to 1 Co and 1 Si; C to 1 Co; C to 1 Si"}, "top": {"eV_against_the_top_on_the_structures_mesh": 0.0, "parting_C2–H3_Å": 1.58, "bonded": "C to 1 Co and 1 Si; C to 1 Co; H to 1 Si; C to 1 Si"}, "after": {"eV_against_the_top_on_the_structures_mesh": -0.48, "parting_C2–H3_Å": 2.74, "bonded": "C to 1 Co and 1 Si; C to 1 Co; H to 1 Si; C to 1 Si"}}, "at_the_top": {"bonds_to_the_slab_Å": {"C1–Si(s)": [1.78], "C1–Co(s)": [2.0], "C2–Co(s)": [2.11], "H3–Si(s)": [1.62], "C6–Si(s)": [1.88]}, "own_bonds_Å": {"C1–C2": 1.31, "C2–C4": 1.46, "C4–H5": 1.09, "C4–C6": 1.35, "C6–H7": 1.09}, "bader_charge_e": -1.99, "bader_charges_e": {"C1": -0.9, "C2": -0.2, "H3": -0.35, "C4": 0.02, "H5": 0.06, "C6": -0.67, "H7": 0.05}, "work_function_eV": {"clean": 5.15, "with_it": 4.68}, "d_band_centre_of_the_bonded_atoms_when_clean_eV": -1.26, "largest_move_of_a_slab_atom_Å": 0.18, "wavenumbers_cm-1": "961i 112 182 257 312 344 406 499 535 685 689 751 902 960 1080 1263 1460 1505 1674 3044 3070", "structure_Å": "C1 0.00 0.00 1.22; C2 1.13 0.56 1.58; H3 2.36 -0.44 1.59; C4 1.51 1.71 2.40; H5 1.87 1.54 3.42; C6 1.32 2.93 1.85; H7 1.47 3.84 2.43; Co(s) 0.81 0.63 -0.50; Si(s) -1.21 -0.56 0.04; Si(s) 2.81 -0.49 0.03; Si(s) 0.85 2.93 0.03"}}, "run_times": ["a search for a fragment's poses with the learned potential PET-MAD (115 atoms): 795 s on 16 vCPUs (Intel Xeon).", "a search for a step's saddles with the learned potential PET-MAD (115 atoms): 1,437 s on 16 vCPUs (AMD EPYC).", "rev-vdW-DF2 search for a saddle and its ends in our DFT code, with the learned potential PET-MAD choosing the steps (115 atoms): 1,103 s on 16 vCPUs (Intel Xeon).", "rev-vdW-DF2 relaxation of a slab in our DFT code (108 atoms): 32 s on 16 vCPUs (AMD EPYC).", "rev-vdW-DF2 single point on a slab in our DFT code, with a search for lower electronic states, 3 runs (108 to 115 atoms): 19 to 493 s each on 16 vCPUs (AMD EPYC).", "r²SCAN+rVV10 single point on a slab in our DFT code, with a search for lower electronic states, 2 runs (108 to 115 atoms): 115 to 586 s each on 16 vCPUs (AMD EPYC, Intel Xeon).", "optB88-vdW single point on a slab in our DFT code, with a search for lower electronic states, 2 runs (108 to 115 atoms): 45 to 72 s each on 16 vCPUs (AMD EPYC).", "RPBE single point on a slab in our DFT code, with a search for lower electronic states, 2 runs (108 to 115 atoms): 34 to 100 s each on 16 vCPUs (AMD EPYC, Intel Xeon).", "searches for saddles and their ends with a learned potential, and not DFT (115 atoms): 7 s on one shared H100.", "rev-vdW-DF2 force constants of an adsorbate by finite differences in our DFT code, 2 runs (115 atoms): 298 to 568 s each on 16 vCPUs (AMD EPYC, Intel Xeon)."]}